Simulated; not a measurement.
{"formula": "Hf2ZrCo4Si4", "space_group": "Immm", "property": "plasma frequency and Fermi velocity", "method": {"name": "r²SCAN", "program": "Our DFT code and BoltzTraP2 26.3.1", "known_error": "In our tests on 28 metals, its plasma frequencies missed the measured ones by 13% in the median and were mostly too high, most of all in the magnets Fe and FeSn, at 1.7 and 2.6 times the measured."}, "notes": ["BoltzTraP2 interpolated the bands from 1737 irreducible k-points. The sums over the Fermi surface are at 300 K, without spin–orbit coupling. The plasma frequency is Drude's, unscreened. All electrons are taken to have one mean free path λ, which isn't calculated. Correlations that make electrons heavier are left out.", "These are the figures of the magnetic order that is given, and can change much with that order.", "The remaining notes are on the crystal's structure and ground state.", "r²SCAN puts the magnetic metals Cr, Fe and Co too low in energy beside many of their compounds, so one that has been made can seem unstable, most of all where that element is among its competing phases.", "r²SCAN can give a metal moments that are too large, or that the real one lacks, and can choose the wrong order."], "structure": {"cell": {"a": 3.777, "b": 6.399, "c": 12.583}, "sites": [["Hf", "4i", 0, 0, 0.3718], ["Zr", "2b", 0, 0.5, 0.5], ["Co", "8l", 0, 0.1983, 0.1763], ["Si", "4g", 0, 0.3058, 0], ["Si", "4j", 0.5, 0, 0.2171]], "relaxed_in": "r²SCAN", "starting_structure": "a calculated one from the Open Quantum Materials Database"}, "values": {"plasma_frequency_eV": 2.37, "rms_fermi_velocity_1e5_m_per_s": 2.75, "resistivity_times_mean_free_path_1e-16_ohm_m2": 25.8, "lowest_plasma_frequency_eV": 1.54, "highest_plasma_frequency_eV": 3.09, "resistivity_times_mean_free_path_along_best_axis_1e-16_ohm_m2": 16.1, "resistivity_times_mean_free_path_along_worst_axis_1e-16_ohm_m2": 55.1, "spin_polarisation_of_current_percent": 22}, "ground_state": {"method": "r²SCAN", "program": "our DFT code", "energy_above_hull_meV_per_atom": 16, "magnetic_order": "ferromagnetic"}, "repeats": [{"of": "a sum over the Fermi surface", "report": ["Fermi surface at 300 K, on the structure that our DFT code relaxed, by BoltzTraP2 on VASP's bands in r²SCAN without spin–orbit coupling.", "The plasma frequency is 2.96 eV along a, 2.21 along b and 1.50 along c, with a root mean square of 2.30. The root-mean-square velocity is 2.68 × 10⁵ m/s.", "With one mean free path for all electrons, the resistivity times that path is 17.0 × 10⁻¹⁶ Ω m² along a, 28.3 along b and 56.8 along c, with a harmonic mean of 26.9.", "The mean plasma frequency is 1.79 eV for the majority spin and 1.45 eV for the minority spin, which add in squares. In this sum the two have 0.19 and 0.20 states per eV and atom, with root-mean-square velocities of 2.99 and 2.35 × 10⁵ m/s. With one relaxation time, the current's spin polarisation is 21%, in favour of the majority spin.", "Each run chooses its own uniform k-mesh, which here has 3,645 points, so part of any difference from another run may be the mesh's."], "run_times": {"this_calculation": ["BoltzTraP2, band interpolation and Boltzmann transport, 3 runs (11 atoms): from 6 s (14 bands, 93 irreducible k-points) to 7 s (15 bands, 560 irreducible k-points) on 4 vCPUs (AMD EPYC), summing to 20 s."]}}], "notes_on_the_results": {"notes": ["The plasma frequency is 3.09 eV along a, 2.24 along b and 1.54 along c, with a root mean square of 2.37.", "The resistivity times λ is 16.1 × 10⁻¹⁶ Ω m² along a, 27.9 along b and 55.1 along c, with a harmonic mean of 25.8.", "The mean plasma frequency is 1.85 eV for the majority spin and 1.48 eV for the minority spin, which add in squares. In these sums the two spins have 0.19 and 0.20 states per eV and atom, with root-mean-square velocities of 3.09 and 2.38 × 10⁵ m/s. With one relaxation time, the current's spin polarisation is 22%, in favour of the majority spin."]}, "run_times": {"this_property": ["Our DFT code, r²SCAN single point with band energies, 9 runs (11 atoms, 768 k-points, spin-polarised): from 31 s (bands at 93 k-points) to 45 s (bands at 579 k-points) on 16 vCPUs (AMD EPYC), summing to 6.0 min.", "BoltzTraP2, band interpolation and Boltzmann transport, 4 runs (11 atoms, 15 bands): from 7 s (93 irreducible k-points) to 32 s (1,737 irreducible k-points) on 4 vCPUs (AMD EPYC), summing to 53 s.", "Together these used 1.7 vCPU-hours."]}}